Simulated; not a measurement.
{"material": "amorphous Si₆₈Ge₃₂ oxide", "family": "silicate glasses and oxynitrides", "design": {"base": "Si", "second": "Ge", "second_percent": 32, "third": null, "third_percent": 0, "fourth": null, "fourth_percent": 0, "nitrogen": 0}, "nominal_atomic_percent": {"Ge": 10.67, "O": 66.67, "Si": 22.67}, "method": "One cell of this glass, which learned potentials quenched from the melt and DFT then relaxed. One cell's values scatter about the glass's. Springs kept the hot anions from pairing. So fast a quench leaves more disorder than a real glass has, and the composition may really crystallise or unmix. VASP then calculated the cells in r²SCAN+rVV10 at one k-point, without spin. A cell counts as relaxed if no force is over 0.15 eV/Å. A learned potential proposes how the ions follow a strain or a field, and directions in which it slides are pinned. That can leave one cell's modulus a fifth too high. The moduli are Voigt's averages, an upper bound. Neighbours are counted within 1.32 times the cation's usual distance to its three nearest anions, and their means are over the cations. The mean bond length averages each kind of bond's median. The formation energy is from the elements' crystals and molecules, whose runs had their own cutoff and k-meshes, with no correction. The electrons' responses are plain r²SCAN's. The spectrum is of independent electrons on a finer mesh, with the empty bands raised by HSE06's shift. Tauc's line is fitted where α is 30,000 to 200,000 per cm, and no gap is given where it ends well below the cells' lowest transitions. The index is at 633 nm, from ε∞ in a finite field, with that spectrum's dispersion.", "check_against_measurements": {"summary": "Against measurements on dense films and bulk glasses of oxides and oxynitrides, this method's mean error, and its root-mean-square error in a change, were: density 1% low and 5% (45 cases); Young's modulus 18% low and 21% (29 cases); index 1% high and 3% (34 cases); dielectric constant κ 3% low and 37% (76 cases); Tauc gap 13% low and 23% (31 cases, and 1 with no value). Over amorphous materials of all sorts, they were 1% high and 2% for 50 bond lengths, and 1% high and 13% for 53 coordination numbers. No formation energy or thermal conductivity was compared.", "properties": {"density": {"bar": "met", "least_change_taken_as_resolved": "12%"}, "Young's modulus": {"bar": "missed, with an error in a change of 21% (23% among films), against a bar of 11% and 64% for predicting no change", "least_change_taken_as_resolved": "26%"}, "refractive index": {"bar": "missed, with an error in a change of 4.1% among films, against a bar of 3.5% and 19% for predicting no change", "least_change_taken_as_resolved": "7%"}, "dielectric constant κ": {"bar": "missed, with an error in a change of 37% (45% among films), against a bar of 15% and 90% for predicting no change", "least_change_taken_as_resolved": "45%"}, "Tauc gap": {"bar": "missed, with an error in a change of 23%, against a bar of 9% and 39% for predicting no change", "least_change_taken_as_resolved": "26%"}, "mean bond length": {"bar": "missed, with an error in a change of 2.7% among films, against a bar of 2% and 22% for predicting no change", "least_change_taken_as_resolved": "4%"}, "mean coordination number": {"bar": "missed, with an error in a change of 13% (15% among films), against a bar of 10% and 69% for predicting no change", "least_change_taken_as_resolved": "17%"}}}, "atoms_in_the_cell": {"Ge": 11, "O": 68, "Si": 23}, "density_g_per_cm3": 2.611, "youngs_modulus_gpa": 52.82, "mean_coordination": 4.0, "mean_bond_length_angstrom": 1.661, "formation_energy_ev_per_atom": -2.576, "static_dielectric_constant": 4.015, "refractive_index": 1.491, "tauc_gap_ev": 6.147, "bulk_modulus_gpa": 26.472, "shear_modulus_gpa": 22.622, "electronic_dielectric_constant": 2.197, "hse06_gap_between_levels_at_gamma_ev": 6.227, "failures": [], "structure_from_the_learned_potential": {"cubic_cell_side_angstrom": 11.812, "positions_angstrom": {"Ge": [[11.167, 0.998, 11.694], [0.893, 2.56, 3.892], [6.715, 6.689, 11.15], [10.71, 3.507, 1.553], [3.012, 0.933, 7.148], [9.787, 5.82, 3.262], [7.698, 5.151, 8.662], [3.653, 3.289, 9.773], [5.179, 11.074, 3.337], [4.42, 5.588, 5.737], [9.632, 6.038, 6.394]], "O": [[2.405, 4.371, 9.33], [3.714, 4.823, 1.632], [5.986, 5.686, 0.562], [6.672, 6.271, 7.761], [10.082, 6.927, 0.521], [3.3, 11.421, 0.03], [5.377, 4.16, 5.988], [5.525, 6.906, 5.541], [5.673, 7.473, 9.991], [3.845, 11.266, 4.401], [8.38, 10.887, 6.072], [10.03, 5.241, 4.891], [2.296, 9.236, 1.047], [6.335, 0.858, 9.156], [6.702, 2.213, 6.992], [11.687, 4.717, 0.729], [6.413, 10.415, 4.385], [10.426, 11.658, 0.962], [11.607, 9.495, 0.257], [4.569, 3.02, 8.321], [3.523, 8.536, 8.831], [11.791, 8.565, 5.179], [3.866, 0.07, 8.393], [1.435, 10.384, 4.022], [4.158, 1.784, 6.116], [1.588, 6.652, 8.776], [8.78, 1.69, 8.739], [3.399, 1.786, 1.347], [1.065, 1.068, 0.259], [0.919, 7.102, 0.482], [1.887, 1.142, 3.771], [10.84, 10.998, 5.095], [6.738, 8.866, 6.625], [4.258, 3.023, 3.447], [3.054, 1.847, 10.507], [7.96, 5.897, 10.208], [5.66, 3.096, 1.255], [1.034, 8.828, 7.648], [8.289, 7.012, 5.838], [8.667, 7.075, 2.736], [4.379, 9.126, 11.372], [7.524, 7.807, 0.36], [10.993, 6.912, 7.046], [7.086, 3.582, 9.144], [0.337, 2.615, 5.545], [10.936, 0.731, 9.985], [1.774, 3.953, 3.332], [2.035, 11.706, 6.17], [4.578, 4.184, 10.916], [9.391, 4.377, 2.318], [11.117, 9.75, 2.823], [5.932, 11.27, 6.915], [10.299, 9.421, 7.149], [1.86, 2.087, 7.752], [4.685, 10.088, 1.979], [3.326, 5.725, 7.083], [10.277, 2.456, 0.239], [5.609, 0.824, 2.658], [0.962, 4.524, 7.2], [11.152, 2.587, 8.03], [10.408, 0.171, 7.458], [11.383, 2.44, 2.776], [3.621, 5.525, 4.206], [9.125, 4.936, 7.659], [1.466, 8.785, 10.313], [11.369, 6.391, 2.714], [5.597, 10.098, 9.276], [9.178, 9.343, 1.3]], "Si": [[2.672, 1.093, 0.075], [9.946, 10.839, 6.444], [10.592, 10.102, 1.346], [10.332, 1.306, 8.589], [5.451, 11.478, 8.45], [2.092, 5.312, 8.06], [6.856, 10.346, 5.965], [7.246, 2.073, 8.528], [11.487, 6.29, 1.083], [1.142, 8.65, 0.071], [3.68, 10.003, 0.702], [1.922, 8.22, 8.878], [3.336, 4.339, 3.149], [0.62, 2.938, 7.108], [8.863, 7.759, 1.243], [5.194, 2.808, 6.828], [4.97, 4.446, 0.641], [4.777, 8.816, 9.848], [6.814, 7.259, 6.466], [11.735, 9.915, 4.277], [4.756, 2.116, 2.191], [2.295, 11.611, 4.571], [11.522, 8.421, 6.782]]}}, "structure_relaxed_by_dft": {"cubic_cell_side_angstrom": 11.722, "positions_angstrom": {"Ge": [[11.116, 0.977, 11.575], [0.845, 2.513, 3.849], [6.69, 6.626, 11.087], [10.638, 3.521, 1.462], [2.962, 0.919, 7.126], [9.725, 5.793, 3.221], [7.682, 5.072, 8.631], [3.641, 3.323, 9.712], [5.142, 10.962, 3.343], [4.367, 5.575, 5.717], [9.579, 5.936, 6.343]], "O": [[2.347, 4.36, 9.293], [3.693, 4.783, 1.623], [6.015, 5.636, 0.63], [6.646, 6.174, 7.717], [9.983, 6.956, 0.526], [3.437, 11.34, 11.668], [5.333, 4.145, 5.932], [5.475, 6.895, 5.534], [5.634, 7.354, 9.902], [3.825, 11.219, 4.412], [8.318, 10.856, 6.051], [9.998, 5.166, 4.831], [2.158, 9.348, 1.002], [6.242, 0.847, 9.144], [6.66, 2.189, 6.954], [11.622, 4.75, 0.668], [6.357, 10.278, 4.397], [10.322, 11.653, 1.006], [11.393, 9.511, 0.107], [4.549, 3.034, 8.267], [3.513, 8.445, 8.734], [11.634, 8.388, 5.072], [3.787, 0.04, 8.379], [1.478, 10.185, 4.044], [4.109, 1.765, 6.087], [1.517, 6.639, 8.753], [8.706, 1.543, 8.667], [3.365, 1.718, 1.393], [1.102, 0.95, 0.239], [0.892, 7.16, 0.409], [1.782, 1.056, 3.73], [10.746, 10.845, 4.959], [6.755, 8.792, 6.663], [4.245, 3.002, 3.447], [3.064, 1.883, 10.456], [7.961, 5.845, 10.165], [5.623, 3.038, 1.228], [1.064, 8.759, 7.482], [8.243, 6.92, 5.778], [8.587, 7.061, 2.75], [4.276, 8.914, 11.332], [7.441, 7.816, 0.351], [10.905, 6.829, 7.04], [7.081, 3.51, 9.142], [0.296, 2.586, 5.505], [10.892, 0.638, 9.877], [1.747, 3.896, 3.299], [1.974, 11.601, 6.157], [4.588, 4.245, 10.818], [9.309, 4.381, 2.229], [11.147, 9.608, 2.685], [5.861, 11.162, 6.917], [10.228, 9.343, 7.064], [1.834, 2.103, 7.715], [4.602, 9.976, 2.001], [3.283, 5.718, 7.072], [10.274, 2.488, 0.108], [5.603, 0.791, 2.667], [0.919, 4.52, 7.141], [11.038, 2.596, 8.008], [10.434, 0.191, 7.313], [11.272, 2.433, 2.694], [3.552, 5.504, 4.193], [9.085, 4.82, 7.601], [1.437, 8.864, 10.154], [11.306, 6.378, 2.679], [5.542, 10.006, 9.305], [9.042, 9.357, 1.356]], "Si": [[2.71, 1.055, 0.069], [9.898, 10.76, 6.346], [10.473, 10.078, 1.304], [10.275, 1.257, 8.504], [5.373, 11.367, 8.453], [2.03, 5.304, 8.027], [6.814, 10.261, 5.973], [7.192, 2.013, 8.493], [11.406, 6.316, 1.042], [1.061, 8.713, 11.711], [3.642, 9.92, 0.69], [1.903, 8.199, 8.765], [3.304, 4.305, 3.137], [0.583, 2.933, 7.064], [8.76, 7.764, 1.264], [5.159, 2.794, 6.775], [4.965, 4.419, 0.652], [4.729, 8.692, 9.801], [6.786, 7.192, 6.446], [11.664, 9.746, 4.18], [4.738, 2.075, 2.2], [2.256, 11.477, 4.563], [11.428, 8.319, 6.69]]}}, "run_times": ["melt and quench on the learned potential PET-MAD-S 1.6 (with VASP's single points, to correct its pressure), 5 runs (102 atoms): 5,595 to 11,861 s each on 4 vCPUs (AMD EPYC).", "r²SCAN+rVV10 relaxation in VASP, 6 runs (99 to 102 atoms): 552 to 1,720 s each on 16 vCPUs (AMD EPYC, Intel Xeon).", "r²SCAN response to a field in VASP, 4 runs (99 to 102 atoms): 1,088 to 2,840 s each on 16 vCPUs (AMD EPYC, Intel Xeon).", "r²SCAN response to a field in VASP (again, by damped steps, as the Born charges had missed their sum rule), 3 runs (99 to 102 atoms): 1,404 to 6,089 s each on 16 vCPUs (AMD EPYC, Intel Xeon).", "r²SCAN+rVV10 force constants in VASP, 4 runs (99 to 102 atoms): 1,093 to 2,295 s each on 16 vCPUs (AMD EPYC, Intel Xeon).", "r²SCAN+rVV10 elastic constants in VASP, 6 runs (99 to 102 atoms): 1,538 to 4,290 s each on 16 vCPUs (AMD EPYC, Intel Xeon).", "HSE06 levels in VASP, 4 runs (99 to 102 atoms): 251 to 261 s each on 16 vCPUs (AMD EPYC).", "r²SCAN optical spectrum in VASP, 4 runs (99 to 102 atoms): 524 to 678 s each on 16 vCPUs (AMD EPYC, Intel Xeon).", "melt and quench on the learned potential PET-MAD-S 1.6 (99 atoms): 3,506 s on 4 vCPUs (Intel Xeon)."]}